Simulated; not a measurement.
{"formula": "K3Ta3O6(BO3)2", "space_group": "P-62m", "property": "surface energy and band edges", "of": {"face": "(1 0 -1 0)", "termination": "half a plane of O, with K at 0.70 Å beneath it as cut"}, "method": {"name": "r²SCAN on a slab, with HSE06 for the band edges that are marked so", "program": "dft", "known_error": "In our tests on ten faces, ionisation energies were on average 0.4 eV off in HSE06 and 0.8 in r²SCAN, and up to 1.1 and 1.7 too low (MgO), and seven faces' affinities 0.3 and 0.4 eV off on average, and up to 0.9 and 1.2; the surface energy is untested."}, "notes": ["The band edges are the crystal's own, and leave out the face's states in the gap.", "The cut leaves half of one plane on each side, and a face that ends in a whole plane can have very different values.", "The cut breaks 29.1 K–O (2.92 to 3.14 Å) and 5.8 Ta–O (2.03 Å) bonds per nm², for the two new faces together.", "The slab is bare and stoichiometric. A learned potential (PET-OMat) chose its cut and starting positions, from which r²SCAN relaxed it, with its middle held. A reconstruction may have been missed.", "The values leave out spin–orbit coupling.", "The remaining notes are on the crystal's structure and ground state.", "In a wide-gap oxide of Ti, V, Nb, Ta, Mo or W, the gap in r²SCAN is typically 0 to 15% below the measured edge of absorption, by our tests."], "structure": {"cell": {"a": 8.804, "c": 3.904}, "sites": [["K", "3f", 0.4045, 0, 0], ["Ta", "3g", 0.7537, 0, 0.5], ["B", "2d", "1/3", "2/3", 0.5], ["O", "3f", 0.7367, 0, 0], ["O", "3g", 0.1802, 0, 0.5], ["O", "6k", 0.1879, 0.6846, 0.5]], "relaxed_in": "r²SCAN", "starting_structure": "a measured one from the Crystallography Open Database", "slab": {"atoms": 60, "thickness_A": 22.9, "surface_cell": {"a": 3.9, "b": 8.8, "gamma": 90.0}}}, "values": {"surface_energy_J_per_m2": 1.13, "ionisation_energy_eV": 7.26, "electron_affinity_eV": 4.01, "ionisation_energy_hse06_eV": 8.04, "electron_affinity_hse06_eV": 3.81, "gap_at_face_eV": 1.7, "filled_surface_states_above_valence_top_eV": 1.55, "tensile_surface_stress_averaged_over_directions_N_per_m": 2.5, "outer_atoms_move_out_from_slab_middle_A": {"O": -0.07}}, "ground_state": {"method": "r²SCAN", "program": "dft", "energy_above_hull_meV_per_atom": 0, "magnetic_order": "none"}, "run_times": {"this_property": ["The learned potential PET-OMat, first guess at the structure, which DFT may not use (20 atoms): 8 s on 4 vCPUs (Intel Xeon).", "The learned potential PET-OMat, screening and relaxations of candidate slabs, 4 runs (at most 128 atoms): from 2.6 min (1 face) to 11 min (9 faces) on 16 vCPUs, summing to 28 min.", "r²SCAN single point, 16 runs: from 16 s (20 atoms, 833 k-points) to 5.0 min (100 atoms, 42 k-points, cell with vacuum) on 16 vCPUs, summing to 27 min.", "r²SCAN single point, 2 runs: 16 s (20 atoms, 72 k-points) and 31 s (40 atoms, 8 k-points, cell with vacuum) on 4 vCPUs (Intel Xeon).", "r²SCAN single point, 3 runs (20 atoms): from 8 s to 60 s (both of those: 63 k-points) on 4 vCPUs, summing to 88 s.", "r²SCAN relaxation in a fixed cell, 5 runs (cell with vacuum): from 29 s (40 atoms, 10 k-points, 8 steps) to 2.8 min (100 atoms, 30 k-points, 9 steps) on 16 vCPUs (AMD EPYC), summing to 5.5 min.", "r²SCAN single point with band energies (60 atoms, 18 k-points, bands at 26 k-points, cell with vacuum): 60 s on 16 vCPUs (Intel Xeon).", "r²SCAN single point with band energies, 2 runs (20 atoms, bands at 1 k-point): 13 s (45 k-points) and 16 s (54 k-points) on 4 vCPUs (Intel Xeon).", "HSE06 single point with band energies (20 atoms, 45 k-points, bands at 1 k-point): 24 s on 16 vCPUs (AMD EPYC).", "HSE06 single point, 2 runs (cell with vacuum): 80 s (40 atoms, 8 k-points) and 4.5 min (60 atoms, 12 k-points) on 16 vCPUs (AMD EPYC).", "Together these used 18 vCPU-hours.", "These runs were for 5 cuts of its faces together."]}}